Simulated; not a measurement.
{"formula": "Sc2Ni6Si", "space_group": "C2/m", "property": "electric field gradients and quadrupole couplings", "method": {"name": "r²SCAN", "program": "our DFT code", "known_error": "In our tests on 74 crystals, 83 quadrupole couplings of various elements lay typically 10% from the measured ones, and within 25% four times in five, though small ones can be far off."}, "notes": ["The gradients are for atoms at rest. Vzz is the tensor's principal value of largest size. A coupling is the size of eQVzz/h, for the isotope's tabulated quadrupole moment Q (Stone, IAEA, INDC(NDS)-0833, 2021). A site's number counts its element's sites in the structure's order."], "caution": "Some of these results are doubtful; see the notes after them.", "values": {"sites": {"Sc": {"Vzz_1e21_V_per_m2": 0.72, "asymmetry": 0.17, "Vzz_axis": "at 69° to its shortest bond (to Ni)", "isotope": "45Sc", "quadrupole_coupling_size_MHz": 3.85, "highest_NQR_line_MHz": 0.823}, "Ni1": {"Vzz_1e21_V_per_m2": -2.76, "asymmetry": 0.03, "isotope": "61Ni", "quadrupole_coupling_size_MHz": 10.8, "highest_NQR_line_MHz": 5.4}, "Ni2": {"Vzz_1e21_V_per_m2": -3.09, "asymmetry": 0.52, "isotope": "61Ni", "quadrupole_coupling_size_MHz": 12.1, "highest_NQR_line_MHz": 6.31}, "Si": {"Vzz_1e21_V_per_m2": -3.5, "asymmetry": 0.17}}}, "structure": {"cell": {"a": 8.546, "b": 5.029, "c": 5.528, "beta": 103.28}, "sites": [["Sc", "4i", 0.3532, 0, 0.1469], ["Ni", "4i", 0.1234, 0, 0.6849], ["Ni", "8j", 0.1314, 0.2597, 0.3263], ["Si", "2a", 0, 0, 0]], "relaxed_in": "r²SCAN", "starting_structure": "a calculated one from the Alexandria database"}, "ground_state": {"method": "r²SCAN", "program": "our DFT code", "energy_above_hull_meV_per_atom": 37, "magnetic_order": "none"}, "notes_on_the_results": {"notes": ["The gradient at Ni1 and Ni2 is less sure than the known error says. In our repeats of gradients over 0.3 × 10²¹ V/m² that passed our other checks, our DFT code's and VASP's sizes differed by over a quarter at 17 of 48 sites of Ni and 12 of 44 of Ir, against 4% of all others.", "At Ni1, Ni2 and Si, a coarser mesh of k-points may change the gradient by up to a quarter, or by 0.04 × 10²¹ V/m² where it is small."]}, "run_times": {"this_property": ["Our DFT code, r²SCAN single point with electric field gradients, 2 runs (9 atoms): 24 s (1,690 k-points) and 57 s (3,757 k-points) on 16 vCPUs (AMD EPYC)."]}}